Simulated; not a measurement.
{"series": "the step X–Y + H₂ → X–H + H–Y (X and Y are the bond's own atoms), at the bonds of one interface in a stack of amorphous Al₂O₃ on amorphous InGaZn₄O₇, at interface 2, amorphous InGaZn₄O₇ over amorphous Al₂O₃", "what_changes": "the bond", "about": "These values are gathered from the members' own records, and the series may have further members that aren't given here. A pair of members is compared in the methods that have both. The methods disagree on it if two put it in opposite orders, each by more than any stated margin, and it's otherwise too close to tell if one is within that margin. Signs are counted likewise. A percentage is null where the mean size is within the margin. Agreement between methods doesn't show that they're right.", "quantities": [{"quantity": "the barrier from the start, in eV", "methods_and_checks": ["Plane-wave PAW DFT, with waves that fade out about a cutoff of 510 eV and end at 561, the one k-point (¼, ¼, ¼) and 0.01 eV of Gaussian smearing. A learned potential proposed each route, and r²SCAN and HSE06 each relaxed its ends and its elastic band, unless a member's note says otherwise. The other hybrids are single points on HSE06's path, and the other functionals on r²SCAN's. Each member has its own lowest route, so the partner atoms can differ, as well as what the series changes. A route has a start and an end. Each is this route's own local minimum, with the reactants or the products side by side, and their lowest form can lie well under it. Against 10 measured activation energies of H₂'s reaction with dangling bonds and of the H's loss, with zero-point terms, HSE06 was 0.35 eV off on average (16% of their size). That missed our marks, but beat predicting no change between like cases. The others' mean misses were: HISS 0.36 eV (17%), r²SCAN 0.39 eV (18%). At the Si and Ge of a channel, its barriers counted from H₂ in the gas were on average 0.33 eV too low (21%), and its energies to free an H atom 0.48 eV too high (18%). Some of the measured barriers count from H₂ dissolved in the oxide, which could move that first error by 0.1 eV (6%) either way. Those are all in Si, SiGe, SiC or SiO₂, and no other material's, passivant's or step's energy was checked."], "members": [{"member": "one of the stack's own In–O bonds, at In19–O212, 2.0 Å into the amorphous InGaZn₄O₇ from interface 2, amorphous InGaZn₄O₇ over amorphous Al₂O₃", "note": "The two paths differ in whether In20–O120 and Al191–O214 change, so some of the functionals' spread may come from that.", "HSE06": 0.67, "HISS": 0.64, "r²SCAN": 0.78, "r²SCAN+rVV10": 0.81, "RPBE": 0.96}, {"member": "one of the stack's own Zn–O bonds, at Zn58–O113, 0.1 Å into the amorphous InGaZn₄O₇ from interface 2, amorphous InGaZn₄O₇ over amorphous Al₂O₃", "HSE06": 0.92, "HISS": 1.0, "r²SCAN": 0.91, "r²SCAN+rVV10": 0.91, "RPBE": 0.92}], "agreement": {"margin": 0.05, "all methods": {"on_each_member's_sign": {"agree": 2, "disagree": 0}, "on_each_pair's_order": {"agree": 0, "disagree": 0, "too_close_to_tell": 1}}, "HISS against HSE06": {"on_each_member's_sign": {"agree": 2, "disagree": 0}, "on_each_pair's_order": {"agree": 1, "disagree": 0}, "mean_difference": 0.025, "mean_absolute_difference_as_percent_of_the_mean_size": 6.9, "mean_absolute_difference_in_changes_between_members_as_percent_of_their_mean_size": 44.0}, "r²SCAN against HSE06": {"on_each_member's_sign": {"agree": 2, "disagree": 0}, "on_each_pair's_order": {"agree": 1, "disagree": 0}, "mean_difference": 0.05, "mean_absolute_difference_as_percent_of_the_mean_size": 7.5, "mean_absolute_difference_in_changes_between_members_as_percent_of_their_mean_size": 48.0}, "r²SCAN+rVV10 against HSE06": {"on_each_member's_sign": {"agree": 2, "disagree": 0}, "on_each_pair's_order": {"agree": 1, "disagree": 0}, "mean_difference": 0.065, "mean_absolute_difference_as_percent_of_the_mean_size": 9.4, "mean_absolute_difference_in_changes_between_members_as_percent_of_their_mean_size": 60.0}, "RPBE against HSE06": {"on_each_member's_sign": {"agree": 2, "disagree": 0}, "on_each_pair's_order": {"agree": 0, "disagree": 0, "too_close_to_tell": 1}, "mean_difference": 0.145, "mean_absolute_difference_as_percent_of_the_mean_size": 18.2, "mean_absolute_difference_in_changes_between_members_as_percent_of_their_mean_size": 116.0}}}, {"quantity": "the reverse barrier, in eV", "methods_and_checks": ["Plane-wave PAW DFT, with waves that fade out about a cutoff of 510 eV and end at 561, the one k-point (¼, ¼, ¼) and 0.01 eV of Gaussian smearing. A learned potential proposed each route, and r²SCAN and HSE06 each relaxed its ends and its elastic band, unless a member's note says otherwise. The other hybrids are single points on HSE06's path, and the other functionals on r²SCAN's. Each member has its own lowest route, so the partner atoms can differ, as well as what the series changes. A route has a start and an end. Each is this route's own local minimum, with the reactants or the products side by side, and their lowest form can lie well under it. Against 10 measured activation energies of H₂'s reaction with dangling bonds and of the H's loss, with zero-point terms, HSE06 was 0.35 eV off on average (16% of their size). That missed our marks, but beat predicting no change between like cases. The others' mean misses were: HISS 0.36 eV (17%), r²SCAN 0.39 eV (18%). At the Si and Ge of a channel, its barriers counted from H₂ in the gas were on average 0.33 eV too low (21%), and its energies to free an H atom 0.48 eV too high (18%). Some of the measured barriers count from H₂ dissolved in the oxide, which could move that first error by 0.1 eV (6%) either way. Those are all in Si, SiGe, SiC or SiO₂, and no other material's, passivant's or step's energy was checked."], "members": [{"member": "one of the stack's own In–O bonds, at In19–O212, 2.0 Å into the amorphous InGaZn₄O₇ from interface 2, amorphous InGaZn₄O₇ over amorphous Al₂O₃", "note": "The two paths differ in whether In20–O120 and Al191–O214 change, so some of the functionals' spread may come from that.", "HSE06": 0.64, "HISS": 0.74, "r²SCAN": 0.49, "r²SCAN+rVV10": 0.48, "RPBE": 0.39}, {"member": "one of the stack's own Zn–O bonds, at Zn58–O113, 0.1 Å into the amorphous InGaZn₄O₇ from interface 2, amorphous InGaZn₄O₇ over amorphous Al₂O₃", "HSE06": 1.14, "HISS": 1.22, "r²SCAN": 0.97, "r²SCAN+rVV10": 0.96, "RPBE": 0.93}], "agreement": {"margin": 0.05, "all methods": {"on_each_member's_sign": {"agree": 2, "disagree": 0}, "on_each_pair's_order": {"agree": 1, "disagree": 0}}, "HISS against HSE06": {"on_each_member's_sign": {"agree": 2, "disagree": 0}, "on_each_pair's_order": {"agree": 1, "disagree": 0}, "mean_difference": 0.09, "mean_absolute_difference_as_percent_of_the_mean_size": 10.1, "mean_absolute_difference_in_changes_between_members_as_percent_of_their_mean_size": 4.0}, "r²SCAN against HSE06": {"on_each_member's_sign": {"agree": 2, "disagree": 0}, "on_each_pair's_order": {"agree": 1, "disagree": 0}, "mean_difference": -0.16, "mean_absolute_difference_as_percent_of_the_mean_size": 18.0, "mean_absolute_difference_in_changes_between_members_as_percent_of_their_mean_size": 4.0}, "r²SCAN+rVV10 against HSE06": {"on_each_member's_sign": {"agree": 2, "disagree": 0}, "on_each_pair's_order": {"agree": 1, "disagree": 0}, "mean_difference": -0.17, "mean_absolute_difference_as_percent_of_the_mean_size": 19.1, "mean_absolute_difference_in_changes_between_members_as_percent_of_their_mean_size": 4.0}, "RPBE against HSE06": {"on_each_member's_sign": {"agree": 2, "disagree": 0}, "on_each_pair's_order": {"agree": 1, "disagree": 0}, "mean_difference": -0.23, "mean_absolute_difference_as_percent_of_the_mean_size": 25.8, "mean_absolute_difference_in_changes_between_members_as_percent_of_their_mean_size": 8.0}}}, {"quantity": "the reaction energy, in eV", "methods_and_checks": ["Plane-wave PAW DFT, with waves that fade out about a cutoff of 510 eV and end at 561, the one k-point (¼, ¼, ¼) and 0.01 eV of Gaussian smearing. A learned potential proposed each route, and r²SCAN and HSE06 each relaxed its ends and its elastic band, unless a member's note says otherwise. The other hybrids are single points on HSE06's path, and the other functionals on r²SCAN's. Each member has its own lowest route, so the partner atoms can differ, as well as what the series changes. A route has a start and an end. Each is this route's own local minimum, with the reactants or the products side by side, and their lowest form can lie well under it. Against 10 measured activation energies of H₂'s reaction with dangling bonds and of the H's loss, with zero-point terms, HSE06 was 0.35 eV off on average (16% of their size). That missed our marks, but beat predicting no change between like cases. The others' mean misses were: HISS 0.36 eV (17%), r²SCAN 0.39 eV (18%). At the Si and Ge of a channel, its barriers counted from H₂ in the gas were on average 0.33 eV too low (21%), and its energies to free an H atom 0.48 eV too high (18%). Some of the measured barriers count from H₂ dissolved in the oxide, which could move that first error by 0.1 eV (6%) either way. Those are all in Si, SiGe, SiC or SiO₂, and no other material's, passivant's or step's energy was checked."], "members": [{"member": "one of the stack's own In–O bonds, at In19–O212, 2.0 Å into the amorphous InGaZn₄O₇ from interface 2, amorphous InGaZn₄O₇ over amorphous Al₂O₃", "note": "The two paths differ in whether In20–O120 and Al191–O214 change, so some of the functionals' spread may come from that.", "HSE06": 0.03, "HISS": -0.1, "r²SCAN": 0.29, "r²SCAN+rVV10": 0.33, "RPBE": 0.57}, {"member": "one of the stack's own Zn–O bonds, at Zn58–O113, 0.1 Å into the amorphous InGaZn₄O₇ from interface 2, amorphous InGaZn₄O₇ over amorphous Al₂O₃", "HSE06": -0.22, "HISS": -0.22, "r²SCAN": -0.06, "r²SCAN+rVV10": -0.05, "RPBE": -0.01}], "agreement": {"margin": 0.05, "all methods": {"on_each_member's_sign": {"agree": 0, "disagree": 1, "too_close_to_tell": 1}, "on_each_pair's_order": {"agree": 1, "disagree": 0}}, "HISS against HSE06": {"on_each_member's_sign": {"agree": 1, "disagree": 0, "too_close_to_tell": 1}, "on_each_pair's_order": {"agree": 1, "disagree": 0}, "mean_difference": -0.065, "mean_absolute_difference_as_percent_of_the_mean_size": 52.0, "mean_absolute_difference_in_changes_between_members_as_percent_of_their_mean_size": 52.0}, "r²SCAN against HSE06": {"on_each_member's_sign": {"agree": 1, "disagree": 0, "too_close_to_tell": 1}, "on_each_pair's_order": {"agree": 1, "disagree": 0}, "mean_difference": 0.21, "mean_absolute_difference_as_percent_of_the_mean_size": 168.0, "mean_absolute_difference_in_changes_between_members_as_percent_of_their_mean_size": 40.0}, "r²SCAN+rVV10 against HSE06": {"on_each_member's_sign": {"agree": 0, "disagree": 0, "too_close_to_tell": 2}, "on_each_pair's_order": {"agree": 1, "disagree": 0}, "mean_difference": 0.235, "mean_absolute_difference_as_percent_of_the_mean_size": 188.0, "mean_absolute_difference_in_changes_between_members_as_percent_of_their_mean_size": 52.0}, "RPBE against HSE06": {"on_each_member's_sign": {"agree": 0, "disagree": 0, "too_close_to_tell": 2}, "on_each_pair's_order": {"agree": 1, "disagree": 0}, "mean_difference": 0.375, "mean_absolute_difference_as_percent_of_the_mean_size": 300.0, "mean_absolute_difference_in_changes_between_members_as_percent_of_their_mean_size": 132.0}}}, {"quantity": "the top's height over the separated reactants, with the site neutral, any molecule in the gas and any carrier at the band edge of amorphous InGaZn₄O₇, in eV", "methods_and_checks": ["Plane-wave PAW DFT, with waves that fade out about a cutoff of 510 eV and end at 561, the one k-point (¼, ¼, ¼) and 0.01 eV of Gaussian smearing. A learned potential proposed each route, and r²SCAN and HSE06 each relaxed its ends and its elastic band, unless a member's note says otherwise. The other hybrids are single points on HSE06's path, and the other functionals on r²SCAN's. Each member has its own lowest route, so the partner atoms can differ, as well as what the series changes. A route has a start and an end. Each is this route's own local minimum, with the reactants or the products side by side, and their lowest form can lie well under it. Against 10 measured activation energies of H₂'s reaction with dangling bonds and of the H's loss, with zero-point terms, HSE06 was 0.35 eV off on average (16% of their size). That missed our marks, but beat predicting no change between like cases. The others' mean misses were: HISS 0.36 eV (17%), r²SCAN 0.39 eV (18%). At the Si and Ge of a channel, its barriers counted from H₂ in the gas were on average 0.33 eV too low (21%), and its energies to free an H atom 0.48 eV too high (18%). Some of the measured barriers count from H₂ dissolved in the oxide, which could move that first error by 0.1 eV (6%) either way. Those are all in Si, SiGe, SiC or SiO₂, and no other material's, passivant's or step's energy was checked."], "members": [{"member": "one of the stack's own In–O bonds, at In19–O212, 2.0 Å into the amorphous InGaZn₄O₇ from interface 2, amorphous InGaZn₄O₇ over amorphous Al₂O₃", "note": "The two paths differ in whether In20–O120 and Al191–O214 change, so some of the functionals' spread may come from that.", "HSE06": 1.29, "HISS": 1.22, "r²SCAN": 1.3, "r²SCAN+rVV10": 1.2, "RPBE": 1.92}, {"member": "one of the stack's own Zn–O bonds, at Zn58–O113, 0.1 Å into the amorphous InGaZn₄O₇ from interface 2, amorphous InGaZn₄O₇ over amorphous Al₂O₃", "HSE06": 1.65, "HISS": 1.7, "r²SCAN": 1.52, "r²SCAN+rVV10": 1.4, "RPBE": 1.99}], "agreement": {"margin": 0.05, "all methods": {"on_each_member's_sign": {"agree": 2, "disagree": 0}, "on_each_pair's_order": {"agree": 1, "disagree": 0}}, "HISS against HSE06": {"on_each_member's_sign": {"agree": 2, "disagree": 0}, "on_each_pair's_order": {"agree": 1, "disagree": 0}, "mean_difference": -0.01, "mean_absolute_difference_as_percent_of_the_mean_size": 4.1, "mean_absolute_difference_in_changes_between_members_as_percent_of_their_mean_size": 33.3}, "r²SCAN against HSE06": {"on_each_member's_sign": {"agree": 2, "disagree": 0}, "on_each_pair's_order": {"agree": 1, "disagree": 0}, "mean_difference": -0.06, "mean_absolute_difference_as_percent_of_the_mean_size": 4.8, "mean_absolute_difference_in_changes_between_members_as_percent_of_their_mean_size": 38.9}, "r²SCAN+rVV10 against HSE06": {"on_each_member's_sign": {"agree": 2, "disagree": 0}, "on_each_pair's_order": {"agree": 1, "disagree": 0}, "mean_difference": -0.17, "mean_absolute_difference_as_percent_of_the_mean_size": 11.6, "mean_absolute_difference_in_changes_between_members_as_percent_of_their_mean_size": 44.4}, "RPBE against HSE06": {"on_each_member's_sign": {"agree": 2, "disagree": 0}, "on_each_pair's_order": {"agree": 1, "disagree": 0}, "mean_difference": 0.485, "mean_absolute_difference_as_percent_of_the_mean_size": 33.0, "mean_absolute_difference_in_changes_between_members_as_percent_of_their_mean_size": 80.6}}}]}